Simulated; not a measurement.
{"formula": "TiZnAl6", "space_group": "P4/mmm", "property": "electric field gradients and quadrupole couplings", "method": {"name": "r²SCAN", "program": "dft", "known_error": "In our tests on 74 crystals, 83 quadrupole couplings of various elements lay typically 10% from the measured ones, and within 25% four times in five, though small ones can be far off."}, "notes": ["The gradients are for atoms at rest. Vzz is the tensor's principal value of largest size. A coupling is the size of eQVzz/h, for the isotope's tabulated quadrupole moment Q (Stone, IAEA, INDC(NDS)-0833, 2021). A site's number counts its element's sites in the structure's order."], "caution": "Some of these results are doubtful; see the notes after them.", "values": {"sites": {"Ti": {"Vzz_1e21_V_per_m2": 0.51, "asymmetry": 0.0, "isotope": "49Ti", "quadrupole_coupling_size_MHz": 3.05, "highest_NQR_line_MHz": 0.653}, "Zn": {"Vzz_1e21_V_per_m2": -2.05, "asymmetry": 0.0, "isotope": "67Zn", "quadrupole_coupling_size_MHz": 6.05, "highest_NQR_line_MHz": 1.81}, "Al1": {"Vzz_1e21_V_per_m2": -2.73, "asymmetry": 0.76, "Vzz_axis": "at right angles to c (towards a neighbouring Ti)", "isotope": "27Al", "quadrupole_coupling_size_MHz": 9.69, "highest_NQR_line_MHz": 2.67}, "Al2": {"Vzz_1e21_V_per_m2": 0.63, "asymmetry": 0.41, "Vzz_axis": "at right angles to c", "isotope": "27Al", "quadrupole_coupling_size_MHz": 2.24, "highest_NQR_line_MHz": 0.652}}}, "structure": {"cell": {"a": 5.692, "c": 3.901}, "sites": [["Ti", "1a", 0, 0, 0], ["Zn", "1c", 0.5, 0.5, 0], ["Al", "2f", 0, 0.5, 0], ["Al", "4k", 0.2492, 0.2492, 0.5]], "relaxed_in": "r²SCAN", "starting_structure": "a calculated one from the Alexandria database"}, "ground_state": {"method": "r²SCAN", "program": "dft", "energy_above_hull_meV_per_atom": 59, "magnetic_order": "none"}, "notes_on_the_results": {"notes": ["By Löwdin's projections, Al1's p orbital along the axis of Vzz holds 0.84 electrons, and the two across it 0.71 each on average; Al2's p orbital along the axis of Vzz holds 0.68 electrons, and the two across it 0.81 each on average. These counts move charge from anions to cations, so they compare only between sites with like neighbours, and to about 0.03 electron. In our tests an imbalance of under 0.2 electron followed the gradient poorly.", "At Ti and Zn, a coarser mesh of k-points may change the gradient by up to a quarter, or by 0.04 × 10²¹ V/m² where it is small."]}, "run_times": {"this_property": ["r²SCAN single point with electric field gradients (8 atoms, 3,000 k-points): 9 s on 16 vCPUs (AMD EPYC).", "r²SCAN single point with electric field gradients (8 atoms, 1,408 k-points): 16 s on 4 vCPUs (AMD EPYC).", "r²SCAN single point (8 atoms, 648 k-points): 7 s on 4 vCPUs (AMD EPYC).", "Together these used 3.9 vCPU-minutes."]}}